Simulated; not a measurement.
{"formula": "Gd0.75Y1.25WO6", "space_group": "P2_12_12_1", "property": "random alloy", "of": {"alloy": "(Gd1-xYx)2WO6", "x": 0.625}, "method": {"name": "r²SCAN on a special quasirandom cell of 72 atoms, at 0 K and without the entropy of mixing; the gap is HSE06's without spin–orbit coupling, from that cell's highest filled level to its lowest empty one", "program": "The DFT code, and icet 4.0 for the arrangement"}, "notes": ["The gap is that of one small arrangement, whose outermost levels may lie on a few atoms, so it can differ in a larger cell.", "r²SCAN can choose the wrong magnetic order for an end member, or give one to a crystal that really has none.", "The distances are means over each shared site's 7 nearest atoms.", "Gd is spread evenly over 2 kinds of site, though real atoms may prefer one.", "The formation energy is relative to ferromagnetic hcp Gd, hcp Y (ferromagnetic in r²SCAN, unlike the real metal; the moments lower that metal by about 40 meV per Y atom), bcc W and O₂ molecules."], "structure": {"cell": {"a": 5.245, "b": 9.088, "c": 9.946}, "sites": [[{"Gd": 0.375, "Y": 0.625}, "4a", 0.0206, 0.1033, 0.4654], [{"Gd": 0.375, "Y": 0.625}, "4a", 0.0358, 0.2194, 0.8716], ["W", "4a", 0.0398, 0.4952, 0.3475], ["O", "4a", 0.0804, 0.8449, 0.03], ["O", "4a", 0.1741, 0.9523, 0.295], ["O", "4a", 0.1844, 0.637, 0.8197], ["O", "4a", 0.192, 0.6388, 0.237], ["O", "4a", 0.2288, 0.1126, 0.0676], ["O", "4a", 0.2484, 0.5898, 0.493]], "relaxed_in": "r²SCAN", "starting_structure": "one between the relaxed Gd2WO6 and Y2WO6, both begun in the structure of Gd2WO6, which is a calculated one from the Materials Project"}, "values": {"band_gap_eV": 4.97, "mixing_energy_meV_per_atom": 0.9, "interaction_parameter_eV_per_shared_site": 0.018, "formation_energy_eV_per_atom": -3.279, "net_spin_moment_μB_per_atom": 0.0, "mean_sizes_of_spin_moments_in_atomic_spheres_μB": {"Gd": 6.86}, "density_g_per_cm3": 7.13, "volume_Å3_per_atom": 13.17, "volume_above_vegards_law_percent": 0.0, "mean_nearest_neighbour_distances_Å": {"Gd–O": 2.36, "Y–O": 2.34}}, "ground_state": {"method": "r²SCAN", "program": "dft", "energy_above_hull_meV_per_atom": 14}, "notes_on_the_results": {"notes": ["Among measured and predicted phases the hull is of Y2WO6 (P2/c) and Gd2WO6 (P2/c), and lies 13 meV per atom below the end members in this structure, from which the mixing energy is taken.", "The cell's spins were started in the antiferromagnetic order that was found for Gd2WO6. No other start was tried, so a lower state may exist, and a real alloy's spins may be disordered. The mixing energy is taken from each end member's own lowest state, which for Y2WO6 has no moments.", "The search for the arrangement kept half of the Y atoms on the sites of each direction of spin, as a random alloy has them on average. The cell is partly ordered, since its pairs' correlations miss a random alloy's by up to 0.94, so its mixing energy may differ from a random alloy's.", "The structure is the supercell's average, in Gd2WO6's symmetry, and the atoms lie up to 0.04 Å from its sites. A learned potential took the relaxation's first steps, and DFT finished it."], "on_the_method": {"known_error": "In our tests on 35 oxides of early transition metals to which it gave over 4 eV, HSE06's gap was always wider than the measured one, mostly an edge of absorption, by 1.0 eV on average."}}, "run_times": {"this_property": ["The learned potential PET-OMat, first guess at the structure, which DFT may not use (36 atoms): 9 s on 4 vCPUs (AMD EPYC).", "r²SCAN single point, 52 runs (spin-polarised): from 15 s (36 atoms, 24 k-points) to 9.7 min (72 atoms, 4×4×4 k-mesh) on 16 vCPUs, summing to 35 min.", "r²SCAN relaxation, 2 runs (spin-polarised): 44 s (36 atoms, 24 k-points, 7 steps) and 7.6 min (72 atoms, 18 k-points, 6 steps) on 16 vCPUs.", "r²SCAN single point with band energies, 6 runs (spin-polarised): from 22 s (36 atoms, 16 k-points, bands at 18 k-points) to 15 min (72 atoms, 4×4×4 k-mesh, bands at 36 k-points) on 16 vCPUs, summing to 28 min.", "r²SCAN+SOC single point with band energies (36 atoms, 16 k-points, bands at 18 k-points): 13 min on 16 vCPUs (AMD EPYC).", "The learned potential PET-MAD, first guess at the structure, which DFT may not use (36 atoms): 14 s on 4 vCPUs (AMD EPYC).", "r²SCAN single point, 2 runs (36 atoms): 16 s (24 k-points, spin-polarised) and 23 s (90 k-points) on 16 vCPUs (AMD EPYC).", "r²SCAN relaxation (36 atoms, 24 k-points, 6 steps): 18 s on 16 vCPUs (AMD EPYC).", "r²SCAN single point with band energies, 2 runs (36 atoms, 24 k-points): 22 s (bands at 24 k-points) and 39 s (bands at 59 k-points) on 16 vCPUs (AMD EPYC).", "The learned potential PET-OMat, relaxations of the shaken end members, with the choice of their supercell (72 atoms): 45 s on 4 vCPUs (AMD EPYC).", "icet and the learned potential PET-OMat, search for a special quasirandom structure, and its relaxation to start DFT from, 2 runs (72 atoms): 53 s to 2.7 min each on 4 vCPUs (AMD EPYC).", "HSE06 single point with band energies (72 atoms, 8 k-points, bands at 2 k-points, spin-polarised): 5.1 min on 32 vCPUs (Intel Xeon).", "Together these used 26 vCPU-hours.", "Of these, the runs added for a random alloy's supercell (methods run: a learned potential, r²SCAN, HSE06) used 22 vCPU-hours.", "A calculation may also rest on runs that weren't added for it.", "Its runs, timed or not, include those on its pure end members."]}}